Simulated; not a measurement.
{"formula": "HfNi2Pd", "space_group": "P4/mmm", "property": "Bader charges", "method": {"name": "r²SCAN, with Bader's analysis of the density", "program": "our DFT code", "known_error": "In our tests on over 100 crystals, our DFT code's and VASP's mean charges of an element differed by 0.01 e in the median, and by about 0.3 e at most, in perchlorates, where our DFT code's match a calculation with all the electrons."}, "notes": ["A Bader charge is not an oxidation state: in a salt it's usually smaller, and in an alloy it also counts how the atoms share the space.", "Our own script averages the atoms' charges, and gives any maximum of the density on a bond between two like atoms of a non-metal or metalloid to those atoms.", "Electrons between the atoms, as in an electride, count as an atom's unless the density has a maximum there.", "The values leave out spin–orbit coupling."], "structure": {"cell": {"a": 3.842, "c": 3.716}, "sites": [["Hf", "1a", 0, 0, 0], ["Ni", "2e", 0, 0.5, 0.5], ["Pd", "1c", 0.5, 0.5, 0]], "relaxed_in": "r²SCAN", "starting_structure": "a calculated one from the Alexandria database"}, "values": {"mean_charges_e": {"Hf": 1.7, "Ni": -0.43, "Pd": -0.83}, "mean_basin_volumes_Å3": {"Hf": 12.1, "Ni": 13.0, "Pd": 16.8}}, "ground_state": {"method": "r²SCAN", "program": "our DFT code", "energy_above_hull_meV_per_atom": 65, "magnetic_order": "none"}, "run_times": {"this_property": ["Our DFT code, r²SCAN single point with Bader charges (4 atoms, 3,744 k-points): 26 s on 4 vCPUs (AMD EPYC)."]}}